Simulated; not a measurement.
{"formula": "La2Au3GaGe4", "space_group": "P-4m2", "property": "Bader charges", "method": {"name": "r²SCAN, with Bader's analysis of the density", "program": "our DFT code", "known_error": "In our tests on over 100 crystals, our DFT code's and VASP's mean charges of an element differed by 0.01 e in the median, and by about 0.3 e at most, in perchlorates, where our DFT code's match a calculation with all the electrons."}, "notes": ["Sites are numbered by element in the order of the structure's list, and are given only where an element's atoms differ by 0.05 e or more.", "A Bader charge is not an oxidation state: in a salt it's usually smaller, and in an alloy it also counts how the atoms share the space.", "Our own script averages the atoms' charges, and gives any maximum of the density on a bond between two like atoms of a non-metal or metalloid to those atoms.", "Electrons between the atoms, as in an electride, count as an atom's unless the density has a maximum there.", "The values leave out spin–orbit coupling."], "values": {"mean_charges_e": {"La": 1.62, "Au": -1.0, "Ga": 0.0, "Ge": -0.06}, "charges_of_unlike_sites_e": {"Au1": -0.92, "Au2": -1.03, "Ge1": 0.06, "Ge2": 0.07, "Ge3": -0.19}, "mean_basin_volumes_Å3": {"La": 22.7, "Au": 24.2, "Ga": 18.3, "Ge": 18.6}}, "structure": {"cell": {"a": 4.538, "c": 10.223}, "sites": [["La", "2g", 0, 0.5, 0.2526], ["Au", "1a", 0, 0, 0], ["Au", "2g", 0, 0.5, 0.6256], ["Ga", "1b", 0.5, 0.5, 0], ["Ge", "1c", 0.5, 0.5, 0.5], ["Ge", "1d", 0, 0, 0.5], ["Ge", "2g", 0, 0.5, 0.8703]], "relaxed_in": "r²SCAN", "starting_structure": "a calculated one from the Alexandria database"}, "ground_state": {"method": "r²SCAN", "program": "our DFT code", "energy_above_hull_meV_per_atom": 50, "magnetic_order": "none"}, "run_times": {"this_property": ["Our DFT code, r²SCAN single point with Bader charges (10 atoms, 432 k-points): 38 s on 4 vCPUs (AMD EPYC)."]}}